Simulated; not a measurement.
{"formula": "Ag2MnGeS4", "space_group": "I-4", "property": "relaxed structure and formation energy", "method": {"name": "r²SCAN", "program": "dft", "known_error": "On compounds other than oxides and halides in our tests, it missed measured formation enthalpies by 0.06 eV per atom and volumes by 1.6% on average. Its competing phases and elements may have used one too. Put on one zero, their energies agreed within 0.13 meV per atom in nine of ten, but about one magnetic run in fifty ended in another state."}, "notes": ["A learned potential took the relaxation's first steps, and DFT finished it. No distortion of lower symmetry was looked for, except any that an order of spins or orbitals brings, so the crystal may be unstable against one.", "The hull is built from a list of measured and predicted phases of these elements, in the same method. Most of those were relaxed by a learned potential and then loosely by DFT, which in a few left the potential's cell as it was.", "In our tests the cohesive energies of 22 transition metals missed by 0.4 eV per atom on average, and a compound carries its elements' errors in proportion.", "A label such as Ag1 counts that element's sites, in the structure's order.", "Its gap is called direct or indirect in the zone of the magnetic cell, which is twice as large as the crystal's primitive cell and folds its bands.", "r²SCAN can choose the wrong magnetic order, or give one to a crystal that really has none."], "caution": "Some of these results are doubtful; see the notes after them.", "values": {"formation_energy_eV_per_atom": -0.52, "energy_above_hull_meV_per_atom": 0, "cohesive_energy_eV_per_atom": 3.6, "band_gap_eV": 1.56, "gap_is_direct": true, "least_direct_gap_eV": 1.56, "density_g_per_cm3": 4.43, "volume_Å3_per_atom": 22.08, "magnetic_order": "antiferromagnetic", "kind_of_order_is_decided_in_this_method": true, "net_moment_μB_per_formula_unit": 0.0, "dimensions_of_bonding": 3, "is_polar": false, "nearest_neighbours_Å": {"Ge–S": 2.23, "Mn–S": 2.41, "Ag–S": 2.54}, "neighbours": {"Ag1": "4 S at 2.54 Å [AgS₄ tetrahedron]", "Ag2": "4 S at 2.58 Å [AgS₄ tetrahedron, angles 104 to 120°]", "Mn": "4 S at 2.41 Å [MnS₄ tetrahedron]", "Ge": "4 S at 2.23 Å [GeS₄ tetrahedron]", "S": "1 Ge at 2.23 Å, 1 Mn at 2.41 Å and 2 Ag at 2.54 and 2.58 Å"}, "shortest_distances_of_other_pairs_Å": {"Ag–Ag": 3.93, "Ag–Mn": 3.93, "Ag–Ge": 3.93, "Mn–Ge": 3.93}, "lowest_mixture_of_other_formulas": [{"formula": "Ag4MnGe2S7", "space_group": "Cc", "share_of_atoms": 0.875, "formation_energy_eV_per_atom": -0.425, "structure_is_by_analogy": true}, {"formula": "MnS", "space_group": "F-43m", "share_of_atoms": 0.125, "formation_energy_eV_per_atom": -1.12, "structure_is_from": "the Materials Project"}], "energy_above_that_mixture_meV_per_atom": -8}, "structure": {"cell": {"a": 5.735, "c": 10.742}, "sites": [["Ag", "2a", 0, 0, 0], ["Ag", "2c", 0, 0.5, 0.25], ["Mn", "2b", 0, 0, 0.5], ["Ge", "2d", 0, 0.5, 0.75], ["S", "8g", 0.2147, 0.2654, 0.6301]], "relaxed_in": "r²SCAN", "before_relaxation": {"source": "a calculated one, made by putting other elements into a structure from the Materials Project or the Crystallography Open Database and relaxing it with the learned potential PET-OMat", "space_group": "I-4", "cell": {"a": 5.809, "c": 10.582}, "sites": [["Ag", "2a", 0, 0, 0], ["Ag", "2c", 0, 0.5, 0.25], ["Mn", "2b", 0, 0, 0.5], ["Ge", "2d", 0, 0.5, 0.75], ["S", "8g", 0.215, 0.2627, 0.6278]]}}, "notes_on_the_results": {"notes": ["Through its 4 S, each Ag shares corners with 4 Ag (Ag–S–Ag 100°), 4 Mn and 4 Ge. Through its 4 S, Mn shares corners with 8 Ag and 4 Ge. Through its 4 S, Ge shares corners with 8 Ag and 4 Mn.", "The formation energy is relative to fcc Ag, antiferromagnetic δ-Mn (lower in r²SCAN than its usual form), diamond Ge and orthorhombic S₈.", "The MnS in the mixture lies 45 meV per atom below its usual form, which is in space group Fm-3m (COD 9008675).", "Another structure of this formula, one built by analogy with a form of Li₂MnGeS₄, in space group Pna2_1, lies 1 meV per atom below the crystal, which counts as a tie, and has nearly the same volume.", "Without a U, the gap in r²SCAN of a compound with moments on an open d shell can be several times too narrow."]}, "run_times": {"relaxation_and_ground_state": ["r²SCAN single point, 7 runs (spin-polarised): from 9 s (8 atoms, 32 k-points, light settings) to 27 s (8 atoms, 245 k-points) on 4 vCPUs (AMD EPYC), summing to 1.8 min.", "r²SCAN single point, 2 runs (16 atoms, spin-polarised): 16 s (32 k-points, light settings) and 21 s (128 k-points) on 16 vCPUs.", "r²SCAN relaxation (8 atoms, 4×4×4 k-mesh, spin-polarised, 5 steps): 13 s on 4 vCPUs (AMD EPYC).", "r²SCAN single point (16 atoms, 128 k-points, spin-polarised): 89 s on 16 vCPUs (AMD EPYC).", "r²SCAN single point with band energies, 3 runs (16 atoms, 128 k-points, spin-polarised): from 27 s (bands at 10 k-points) to 35 s (bands at 48 k-points) on 16 vCPUs (AMD EPYC), summing to 90 s.", "Together these used 66 vCPU-minutes."]}}